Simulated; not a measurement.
{"formula": "SrPrCuTe3", "space_group": "Cmcm", "property": "refractive index and optical absorption", "method": {"name": "r²SCAN+rVV10 by independent particles, moved to HSE06's gap, without excitons, local fields, phonons or spin–orbit coupling", "program": "our DFT code", "known_error": "We have no test with 4f electrons held in the core, and in our tests on 54 other crystals with direct gaps over 1.2 eV, it missed the refractive index measured below the gap by 3% on average."}, "notes": ["If p, d or f levels of Te form a band edge, spin–orbit coupling mixes them, which can brighten a weak or forbidden transition, though not one that parity forbids, and can shrink the spread between polarisations. The 4f electrons of Pr are held in the core, so every transition from or to them is missing, and the real crystal can absorb light below these onsets.", "The onsets share the error of HSE06's gap. In our tests on 80 compounds of Cu or Ag, HSE06 missed the measured gap by 0.35 eV on average, and was usually too narrow.", "Coordinates of k are in the reciprocal axes of the conventional cell.", "The remaining notes are on the crystal's structure and ground state.", "Pr is calculated as trivalent, with its 4f electrons held in the core, so their moment and levels are left out. Its PAW file is pslibrary's, regenerated with an added f projector that was set by agreement with VASP.", "r²SCAN+rVV10 puts Cu's and Ag's filled d levels too high, so such a compound's gap is typically 0.6 to 1.1 eV too narrow, and can close.", "With spin–orbit coupling a gap in r²SCAN+rVV10 is usually too narrow, so it needn't be nearer the real one than the gap without.", "The ground state's values with spin–orbit coupling are our DFT code's without it, plus the changes that VASP finds in r²SCAN, since our DFT code can't add it with our PAW files that hold 4f electrons in the core."], "caution": "Some of these results are doubtful; see the notes after them.", "values": {"refractive_index_at_long_wavelengths": 2.88, "electronic_permittivity": 8.29, "refractive_index_at_589_nm": 3.33, "refractive_index_at_589_nm_by_polarisation": {"along a": 3.33, "along b": 3.24, "along c": 3.42}, "birefringence_at_long_wavelengths": 0.085, "birefringence_at_589_nm": 0.185, "abbe_number": null, "onset_of_direct_absorption_at_1_per_μm_eV": 1.62, "onset_above_band_gap_eV": 0.51, "onset_of_direct_absorption_at_10_per_μm_eV": 2.7, "direct_absorption_at_589_nm_per_μm": 4.6, "efficiency_of_an_ideal_solar_cell_0.5_μm_thick_by_direct_absorption_percent": 17.8}, "structure": {"cell": {"a": 4.396, "b": 14.471, "c": 11.697}, "sites": [["Sr", "4c", 0, 0.2474, 0.25], ["Pr", "4a", 0, 0, 0], ["Cu", "4c", 0, 0.5296, 0.25], ["Te", "4c", 0, 0.9206, 0.25], ["Te", "8f", 0, 0.3552, 0.5744]], "relaxed_in": "r²SCAN+rVV10", "starting_structure": "a calculated one from the Open Quantum Materials Database"}, "ground_state": {"method": "r²SCAN+rVV10", "program": "our DFT code", "energy_above_hull_meV_per_atom": 26, "magnetic_order_without_4f_moments": "none"}, "notes_on_the_results": {"notes": ["Every transition is moved up by 0.41 eV, which makes the least direct gap 1.45 eV, as in HSE06. The band gap in HSE06 is 1.11 eV, and without phonons nothing is absorbed between the two.", "The transition across r²SCAN+rVV10's least direct gap, at a point near k = (0, 0.73, 0), is forbidden or nearly so: its Kane energy 2|p|²/m is under 0.01 eV. The first transition at that point whose mean Kane energy is 1 eV or more lies 1.21 eV higher.", "Some polarisation reaches 1 per μm at 1.56 eV, and at 2.07 eV all of them do, a spread of 0.51 eV. By axis, it is first reached at 1.56 eV along a, 1.69 eV along b and 2.07 eV along c.", "Up to 8 eV, the mean ε₂, smoothed by 0.1 eV, has peaks of 14 at 3.2 eV and 9.7 at 5.3 eV.", "Light of 589 nm lies above the direct gap, so the index there is the real part of a complex one, which we haven't tested and which can change fast with the wavelength. The mean index rises by 0.3601 from 656 to 486 nm, for an Abbe number of 6.5, which doesn't count, since the crystal absorbs at or near those wavelengths.", "Sunlight (AM1.5G) offers 44.0 mA/cm² above the band gap of 1.11 eV, of which a film 500 nm thick on a mirror, with no reflection at its front, absorbs 24.1 by direct transitions. With only the radiative loss of a perfect absorber with that gap, a film's efficiency would be 17.8%. With so indirect a gap a real film also absorbs with a phonon's help, as silicon does, and could be far more efficient.", "Spin–orbit coupling, which is left out, narrows the least direct gap by an estimated 0.16 eV, and may move the onsets by as much. The absorption at 589 nm could then be much stronger.", "The remaining notes are on the crystal's structure and ground state.", "The ground state's band edges weren't searched for again with spin–orbit coupling, so its gap with that may be too wide."]}, "run_times": {"this_property": ["Our DFT code, HSE06 single point with band energies (12 atoms, 48 k-points, bands at 1 k-point): 1.8 min on 16 vCPUs (AMD EPYC).", "Our DFT code, HSE06 single point (12 atoms, 48 k-points): 2.2 min on 16 vCPUs (AMD EPYC).", "Our DFT code, r²SCAN+rVV10 single point with independent-particle optics (12 atoms, 96 k-points, 173 bands, k·p interpolation between the k-points): 67 s on 4 vCPUs (AMD EPYC).", "Our DFT code, r²SCAN+rVV10 single point with independent-particle optics (12 atoms, 96 k-points, 1 k-point for the optics, 40 empty bands): 33 s on 4 vCPUs (AMD EPYC).", "Together these used 71 vCPU-minutes."]}}